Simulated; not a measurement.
{"formula": "Zr2VNi9", "space_group": "P4/mmm", "property": "relaxed structure and formation energy", "method": {"name": "r²SCAN", "program": "dft", "known_error": "On magnetic metals in our tests, it missed measured formation enthalpies by 0.08 eV per atom and volumes by 2% on average. Its competing phases and elements may have used any of our builds. Put on one zero, their energies agreed within 0.13 meV per atom in nine of ten, but about one magnetic run in fifty ended in another state."}, "notes": ["A learned potential took the relaxation's first steps, and DFT finished it. No distortion of lower symmetry was looked for, except any that an order of spins or orbitals brings, so the crystal may be unstable against one.", "The hull is built from a list of measured and predicted phases of these elements, in the same method. Most of those were relaxed by a learned potential and then loosely by DFT, which in a few left the potential's cell as it was.", "In our tests the cohesive energies of 22 transition metals missed by 0.4 eV per atom on average, and a compound carries its elements' errors in proportion.", "The states at the Fermi level are averaged over about 0.1 eV.", "A label such as Ni1 counts that element's sites, in the structure's order.", "The formation energy is relative to ω-Zr (lower in r²SCAN than its usual form), bcc V and ferromagnetic fcc Ni.", "Our list of phases has no other structure of this formula, so none was compared.", "r²SCAN can give a metal moments that are too large, or that the real one lacks, and can choose the wrong order."], "caution": "Some of these results are doubtful; see the notes after them.", "structure": {"cell": {"a": 3.665, "c": 10.929}, "sites": [["Zr", "2g", 0, 0, 0.3274], ["V", "1a", 0, 0, 0], ["Ni", "1c", 0.5, 0.5, 0], ["Ni", "2e", 0, 0.5, 0.5], ["Ni", "2h", 0.5, 0.5, 0.3281], ["Ni", "4i", 0, 0.5, 0.1554]], "relaxed_in": "r²SCAN", "before_relaxation": {"source": "a calculated one from the Alexandria database", "space_group": "P4/mmm", "cell": {"a": 3.71, "c": 11.021}, "sites": [["Zr", "2g", 0, 0, 0.3268], ["V", "1a", 0, 0, 0], ["Ni", "1c", 0.5, 0.5, 0], ["Ni", "2e", 0, 0.5, 0.5], ["Ni", "2h", 0.5, 0.5, 0.3275], ["Ni", "4i", 0, 0.5, 0.1539]]}}, "values": {"formation_energy_eV_per_atom": -0.301, "energy_above_hull_meV_per_atom": 68, "cohesive_energy_eV_per_atom": 5.13, "band_gap_eV": 0.0, "states_at_fermi_level_per_eV_per_atom": 0.35, "unenhanced_sommerfeld_coefficient_mJ_per_K2_per_mol_of_atoms": 0.82, "density_g_per_cm3": 8.61, "volume_Å3_per_atom": 12.23, "magnetic_order": "ferromagnetic", "kind_of_order_is_decided_in_this_method": false, "net_moment_μB_per_formula_unit": 1.3, "dimensions_of_bonding": 3, "is_polar": false, "nearest_neighbours_Å": {"Ni–Ni": 2.5, "V–Ni": 2.5, "Zr–Ni": 2.59}, "neighbours": {"Zr": "12 Ni (4 at 2.59 and 8 at 2.63 Å) [cuboctahedron]", "V": "12 Ni (8 at 2.50 and 4 at 2.59 Å) [cuboctahedron]", "Ni1": "8 Ni at 2.50 Å and 4 V at 2.59 Å [cuboctahedron]", "Ni2": "8 Ni (4 at 2.59 and 4 at 2.62 Å) and 4 Zr at 2.63 Å [cuboctahedron]", "Ni3": "4 Zr at 2.59 Å and 8 Ni (4 at 2.62 and 4 at 2.63 Å) [cuboctahedron]", "Ni4": "2 V at 2.50 Å, 8 Ni (2 at 2.50, 4 at 2.59 and 2 at 2.63 Å) and 2 Zr at 2.63 Å [cuboctahedron]"}, "shortest_distances_of_other_pairs_Å": {"Zr–V": 3.58, "Zr–Zr": 3.67, "V–V": 3.67}, "lowest_mixture_of_other_formulas": [{"formula": "ZrNi3", "space_group": "P6_3/mmc", "share_of_atoms": 0.667, "formation_energy_eV_per_atom": -0.441, "structure_is_from": "the Materials Project"}, {"formula": "VNi3", "space_group": "I4/mmm", "share_of_atoms": 0.333, "formation_energy_eV_per_atom": -0.223, "structure_is_from": "the Materials Project"}], "energy_above_that_mixture_meV_per_atom": 68}, "notes_on_the_results": {"notes": ["The magnetic order is undecided, since the lowest states are too close to rank with confidence."]}, "run_times": {"relaxation_and_ground_state": ["The learned potential PET-OMat, first guess at the structure, which DFT may not use (12 atoms): 12 s on 4 vCPUs (AMD EPYC).", "r²SCAN single point, 4 runs (12 atoms): from 15 s (288 k-points, light settings) to 45 s (72 k-points, spin-polarised) on 4 vCPUs (Intel Xeon), summing to 2.2 min.", "r²SCAN single point, 10 runs (spin-polarised): from 12 s (24 atoms, 144 k-points, light settings) to 3.1 min (48 atoms, 200 k-points) on 16 vCPUs, summing to 8.8 min.", "r²SCAN relaxation (12 atoms, 256 k-points, spin-polarised, 5 steps): 19 s on 16 vCPUs (Intel Xeon).", "r²SCAN single point with band energies (12 atoms, 800 k-points, bands at 156 k-points, spin-polarised): 41 s on 16 vCPUs (Intel Xeon).", "Together these used 2.8 vCPU-hours."]}}